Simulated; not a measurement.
{"formula": "Sr3FeSbO7", "space_group": "I4mm", "property": "infrared spectrum", "method": {"name": "r²SCAN+U (U = 2.5 eV on Fe), from the harmonic vibrations at Γ and the Born charges, with those charges from Berry phases, and with the electronic permittivity in HSE06", "program": "dft", "known_error": "In our tests of r²SCAN on 200 measured infrared and Raman lines of 41 crystals, half of the frequencies were within 1.6% and nine in ten within 7%, soft ones worst, but no intensity was compared with a measurement; none of those tests was on a magnet."}, "notes": ["In our tests HSE06's electronic permittivity was 5% below the measured one in MnO, and 7 to 25% below PBEsol+U's in four oxides.", "By symmetry, the optical modes are 2B1, seen in Raman spectra alone; and 9A1 + 11E, seen in both Raman and infrared spectra.", "Only a few kinds of bond are examined in naming a mode's motion, so it may also stretch others.", "The magnetic order has less symmetry than the atoms, and the modes are averaged over its domains, so any splitting that it causes is left out.", "The lines are at their harmonic, transverse frequencies. Stability away from Γ wasn't calculated. Intensities are areas, averaged over directions and for a mole of the formula as it's written. A relative one has the largest as 100, and is null where symmetry forbids the line. Brackets give the direction of the field that is absorbed. Only the main shares of the kinetic energy are given.", "The values leave out spin–orbit coupling.", "The remaining notes are on the crystal's structure and ground state.", "In our tests on oxides, the gap in r²SCAN with a U missed measured ones by 0.5 eV on average, and was about as often too wide as too narrow.", "r²SCAN+U can choose the wrong magnetic order, or give one to a crystal that really has none."], "caution": "Some of these results are doubtful; see the notes after them.", "structure": {"cell": {"a": 3.942, "c": 21.156}, "sites": [["Sr", "2a", 0, 0, 0], ["Sr", "2a", 0, 0, 0.1647], ["Sr", "2a", 0, 0, 0.3718], ["Fe", "2a", 0, 0, 0.5752], ["Sb", "2a", 0, 0, 0.7806], ["O", "2a", 0, 0, 0.4826], ["O", "2a", 0, 0, 0.6905], ["O", "2a", 0, 0, 0.8748], ["O", "4b", 0, 0.5, 0.085], ["O", "4b", 0, 0.5, 0.2858]], "relaxed_in": "r²SCAN+U (U = 2.5 eV on Fe)", "starting_structure": "a calculated one, made by putting other elements into a structure from the Materials Project or the Crystallography Open Database and relaxing it with the learned potential PET-OMat"}, "values": {"infrared_active_lines": 20, "strongest_line_cm-1": 296, "its_intensity_km_per_mol": 1560, "total_intensity_km_per_mol": 9501, "highest_polar_longitudinal_frequency_cm-1": 803, "lines": [{"frequency_cm-1": 69, "symmetry": "E (⊥ c)", "relative_intensity": 3, "raman_active": true, "kinetic_energy": "Sr 58%, Sb 19%, O 16%"}, {"frequency_cm-1": 97, "symmetry": "E (⊥ c)", "relative_intensity": 2, "raman_active": true, "kinetic_energy": "Sr 96%"}, {"frequency_cm-1": 112, "symmetry": "A1 (∥ c)", "relative_intensity": 15, "raman_active": true, "kinetic_energy": "Sr 37%, Sb 32%, O 25%"}, {"frequency_cm-1": 131, "symmetry": "E (⊥ c)", "relative_intensity": 21, "raman_active": true, "kinetic_energy": "Sr 64%, Sb 22%"}, {"frequency_cm-1": 152, "symmetry": "E (⊥ c)", "relative_intensity": 43, "raman_active": true, "kinetic_energy": "O 51%, Sr 25%, Fe 22%"}, {"frequency_cm-1": 168, "symmetry": "A1 (∥ c)", "relative_intensity": 0, "raman_active": true, "kinetic_energy": "Sr 70%, Fe 20%"}, {"frequency_cm-1": 189, "symmetry": "A1 (∥ c)", "relative_intensity": 0, "raman_active": true, "kinetic_energy": "Sr 74%, Fe 21%"}, {"frequency_cm-1": 210, "symmetry": "A1 (∥ c)", "relative_intensity": 10, "raman_active": true, "kinetic_energy": "Sr 64%, Fe 20%"}, {"frequency_cm-1": 227, "symmetry": "E (⊥ c)", "relative_intensity": 2, "raman_active": true, "kinetic_energy": "O 75%, Fe 20%"}, {"frequency_cm-1": 234, "symmetry": "E (⊥ c)", "relative_intensity": 0, "raman_active": true, "kinetic_energy": "O 95%"}, {"frequency_cm-1": 252, "symmetry": "B1", "relative_intensity": null, "raman_active": true, "kinetic_energy": "O 100%"}, {"frequency_cm-1": 266, "symmetry": "E (⊥ c)", "relative_intensity": 71, "raman_active": true, "kinetic_energy": "O 81%, Sb 16%"}, {"frequency_cm-1": 271, "symmetry": "B1", "relative_intensity": null, "raman_active": true, "kinetic_energy": "O 100%"}, {"frequency_cm-1": 285, "symmetry": "E (⊥ c)", "relative_intensity": 47, "raman_active": true, "kinetic_energy": "O 87%"}, {"frequency_cm-1": 296, "symmetry": "E (⊥ c)", "relative_intensity": 100, "raman_active": true, "kinetic_energy": "O 69%, Fe 31%"}, {"frequency_cm-1": 342, "symmetry": "A1 (∥ c)", "relative_intensity": 67, "raman_active": true, "kinetic_energy": "O 69%, Sb 21%"}, {"frequency_cm-1": 436, "symmetry": "A1 (∥ c)", "relative_intensity": 9, "raman_active": true, "kinetic_energy": "O 86%"}, {"frequency_cm-1": 551, "symmetry": "E (⊥ c)", "relative_intensity": 64, "raman_active": true, "kinetic_energy": "O 96%", "motion": "stretches Fe–O"}, {"frequency_cm-1": 578, "symmetry": "A1 (∥ c)", "relative_intensity": 51, "raman_active": true, "kinetic_energy": "O 95%", "motion": "stretches Fe–O"}, {"frequency_cm-1": 603, "symmetry": "A1 (∥ c)", "relative_intensity": 1, "raman_active": true, "kinetic_energy": "O 93%", "motion": "stretches Sb–O"}, {"frequency_cm-1": 720, "symmetry": "A1 (∥ c)", "relative_intensity": 10, "raman_active": true, "kinetic_energy": "O 90%", "motion": "stretches Sb–O"}, {"frequency_cm-1": 743, "symmetry": "E (⊥ c)", "relative_intensity": 90, "raman_active": true, "kinetic_energy": "O 95%", "motion": "stretches Sb–O"}]}, "ground_state": {"method": "r²SCAN+U", "program": "dft", "energy_above_hull_meV_per_atom": 36, "magnetic_order": "antiferromagnetic"}, "notes_on_the_results": {"notes": ["The second strongest line, at 743 cm⁻¹, is 90% as strong as the strongest, so a small error could make them change places.", "The Born charges, as means over directions and each element's atoms, are 2.47 for Sr, 3.75 for Fe, 4.90 for Sb and −2.30 for O. A line's dipole needn't follow from the mean Born charges, since their principal values run from −3.73 to −1.60 for O."]}, "run_times": {"this_property": ["r²SCAN+U finite-difference Γ-point phonons with their ground state (24 atoms, 48 k-points, spin-polarised): 4.3 min on 16 vCPUs (AMD EPYC).", "r²SCAN+U single point with Berry-phase polarisation, 31 runs (24 atoms, 6×6×6 k-mesh, spin-polarised): 24 s to 2.0 min each on 16 vCPUs, summing to 30 min.", "HSE06 single point (24 atoms, 24 k-points, spin-polarised): 46 s on 16 vCPUs (AMD EPYC).", "HSE06 DFPT permittivity and Born charges with their ground state (24 atoms, 24 k-points, further k-points of its own for the field's response, spin-polarised): 3.3 min on 32 vCPUs (AMD EPYC).", "Together these used 11 vCPU-hours."]}}